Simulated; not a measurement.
{"formula": "CoRuIr2O8", "space_group": "Cmmm", "property": "Bader charges", "method": {"name": "r²SCAN+U (U = 2.3 eV on Co), with Bader's analysis of the density", "program": "our DFT code", "known_error": "In our tests on over 100 crystals, our DFT code's and VASP's mean charges of an element differed by 0.01 e in the median, and by about 0.3 e at most, in perchlorates, where our DFT code's match a calculation with all the electrons."}, "notes": ["A Bader charge is not an oxidation state: in a salt it's usually smaller, and in an alloy it also counts how the atoms share the space.", "Our own script averages the atoms' charges, and gives any maximum of the density on a bond between two like atoms of a non-metal or metalloid to those atoms.", "Electrons between the atoms, as in an electride, count as an atom's unless the density has a maximum there.", "The values leave out spin–orbit coupling.", "The remaining notes are on the crystal's structure and ground state.", "The magnetic orders were compared without spin–orbit coupling, which is strong on Ru and Ir, and can change which is lowest.", "r²SCAN+U can choose the wrong magnetic order, or give one to a crystal that really has none."], "caution": "The crystal's structure or ground state is in some doubt; see the notes after the results.", "values": {"mean_charges_e": {"Co": 1.51, "Ru": 1.99, "Ir": 2.02, "O": -0.94}, "mean_basin_volumes_Å3": {"Co": 8.4, "Ru": 10.3, "Ir": 11.5, "O": 10.5}}, "structure": {"cell": {"a": 6.325, "b": 6.389, "c": 6.233}, "sites": [["Co", "2a", 0, 0, 0], ["Ru", "2d", 0, 0, 0.5], ["Ir", "4l", 0, 0.5, 0.2485], ["O", "4i", 0, 0.3088, 0], ["O", "4j", 0, 0.3076, 0.5], ["O", "8o", 0.1984, 0, 0.2603]], "relaxed_in": "r²SCAN+U (U = 2.3 eV on Co)", "starting_structure": "a calculated one from the Alexandria database"}, "ground_state": {"method": "r²SCAN+U", "program": "our DFT code", "energy_above_hull_meV_per_atom": 0, "magnetic_order": "antiferromagnetic"}, "notes_on_the_results": {"notes": ["The remaining notes are on the crystal's structure and ground state.", "The crystal comes out as a metal with its U, which suits insulators: a U favours moments, and an order of charges or orbitals that would open a gap can be missed.", "Spin–orbit coupling takes the ground state's density of states at the Fermi level from 0.14 to 0.32 per eV per atom."]}, "run_times": {"this_property": ["Our DFT code, r²SCAN+U single point with Bader charges (24 atoms, 384 k-points, spin-polarised): 2.5 min on 16 vCPUs (AMD EPYC)."]}}